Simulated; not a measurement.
{"formula": "Mg5TiIn2", "space_group": "Amm2", "property": "magnetic ground state among collinear orders", "method": {"name": "r²SCAN", "program": "dft", "known_error": "On metals with no moment on V to Ni or in an f shell in our tests, it told rightly whether a magnet has a net moment or is an antiferromagnet in 4 of 7, gave moments to 7 of 18 that have no magnetic order, and made weak magnets' moments several times too large. Its competing phases and elements may have used any of our builds. Put on one zero, their energies agreed within 0.13 meV per atom in nine of ten, but about one magnetic run in fifty ended in another state."}, "notes": ["The moments are spins alone, and a site's is that within a sphere whose radius is about 0.4 of its atom's shortest bond.", "r²SCAN can give a metal moments that are too large, or that the real one lacks, and can choose the wrong order."], "caution": "Some of these results are doubtful; see the notes after them.", "structure": {"cell": {"a": 4.945, "b": 6.212, "c": 11.045}, "sites": [["Mg", "2a", 0, 0, 0], ["Mg", "4d", 0, 0.2451, 0.2525], ["Mg", "4e", 0.5, 0.2481, 0.0903], ["Ti", "2b", 0.5, 0, 0.3416], ["In", "2a", 0, 0, 0.4992], ["In", "2b", 0.5, 0, 0.8374]], "relaxed_in": "r²SCAN", "starting_structure": "a calculated one from the Open Quantum Materials Database"}, "values": {"magnetic_order": "antiferromagnetic", "kind_of_order_is_decided_in_this_method": true, "net_moment_μB_per_formula_unit": 0.0, "site_moments_μB": {"Ti": [1.51, -1.51]}, "list_of_orders": [{"order": "the ground state's order (spins opposed in all of the Ti–Ti pairs at 4.95 Å, all at 6.17 Å and half at 6.35 Å)", "energy_meV_per_magnetic_atom": -74}, {"order": "spins opposed in none of the Ti–Ti pairs at 4.95 Å, none at 6.17 Å and all at 6.35 Å", "energy_meV_per_magnetic_atom": -38}, {"order": "spins opposed in all of the Ti–Ti pairs at 4.95 Å, none at 6.17 Å and all at 6.35 Å", "energy_meV_per_magnetic_atom": -20}, {"order": "spins opposed in none of the Ti–Ti pairs at 4.95 Å, all at 6.17 Å and half at 6.35 Å", "energy_meV_per_magnetic_atom": -12.7}, {"order": "parallel spins", "energy_meV_per_magnetic_atom": 0}]}, "ground_state": {"method": "r²SCAN", "program": "dft", "energy_above_hull_meV_per_atom": 38}, "notes_on_the_results": {"notes": ["By their coarse meshes of k-points, the list's energies can be several meV off.", "Spins are opposed in all of the Ti–Ti pairs at 4.94 Å and in all at 6.21 Å. The spins form alternating (111) layers, 3.7 Å apart.", "This is the lowest state found from seven collinear starts. The list's distances and energies, per Ti, are from rougher runs with fewer k-points, on the structure relaxed from parallel spins. With the two compared states relaxed and with the full k-points, this state lies 84 meV per Ti below parallel spins. The list leaves out further states, from +8.4 up.", "In its magnetic order, a distortion strains the crystal by up to 0.8% and shifts atoms by up to 0.03 Å, which is averaged out in the structure that is given."]}}